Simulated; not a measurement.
{"formula": "Rb4RhO5", "space_group": "I4", "property": "refractive index and optical absorption", "method": {"name": "r²SCAN by independent particles, moved to HSE06's gap, without excitons, local fields, phonons or spin–orbit coupling", "program": "dft", "known_error": "We have no test on magnets, and in our tests on 54 other crystals with direct gaps over 1.2 eV, it missed the refractive index measured below the gap by 3% on average."}, "notes": ["In a magnet one shift for all transitions is crude, and those within an ion's own shell, which colour many such crystals, are missing.", "The onsets share the error of HSE06's gap. In our one test on a magnet of a 4d or 5d metal HSE06's gap was about 2 eV wider than the measured one, and in 44 magnetic insulators of 3d metals it missed by 0.7 eV on average.", "The remaining notes are on the crystal's structure and ground state.", "r²SCAN can choose the wrong magnetic order, or give one to a crystal that really has none."], "caution": "The crystal's structure or ground state is in some doubt; see the notes after the results.", "structure": {"cell": {"a": 8.377, "c": 5.632}, "sites": [["Rb", "8c", 0.0992, 0.2985, 0], ["Rh", "2a", 0, 0, 0.4539], ["O", "2a", 0, 0, 0.1285], ["O", "8c", 0.0713, 0.2143, 0.5053]], "relaxed_in": "r²SCAN", "starting_structure": "a calculated one from the Alexandria database"}, "values": {"refractive_index_at_long_wavelengths": 2.07, "electronic_permittivity": 4.27, "refractive_index_at_589_nm": 2.51, "refractive_index_at_589_nm_by_polarisation": {"across c": 2.72, "along c": 2.03}, "birefringence_at_long_wavelengths": 0.31, "birefringence_at_589_nm": 0.691, "abbe_number": null, "onset_of_direct_absorption_at_1_per_μm_eV": 2.12, "onset_above_band_gap_eV": 0.03, "onset_of_direct_absorption_at_10_per_μm_eV": 2.25, "direct_absorption_at_589_nm_per_μm": 0, "efficiency_of_an_ideal_solar_cell_0.5_μm_thick_by_direct_absorption_percent": 18.4}, "ground_state": {"method": "r²SCAN", "program": "dft", "energy_above_hull_meV_per_atom": 4, "magnetic_order": "antiferromagnetic"}, "notes_on_the_results": {"notes": ["Every transition is moved up by 0.97 eV, which makes the least direct gap 2.12 eV, as in HSE06. The band gap in HSE06 is 2.09 eV, and without phonons nothing is absorbed between the two.", "The transition across r²SCAN's least direct gap is forbidden or nearly so: its Kane energy 2|p|²/m is under 0.01 eV. The first transition at that point whose mean Kane energy is 1 eV or more lies 2.06 eV higher.", "Some polarisation reaches 1 per μm at 2.12 eV, and at 2.21 eV all of them do, a spread of 0.09 eV. By axis, it is first reached at 2.12 eV across c and 2.21 eV along c. In between, the strongest absorption falls back to 1.3 per μm, at 2.18 eV.", "Up to 9 eV, the mean ε₂, smoothed by 0.1 eV, has 6 peaks, of which the lowest in energy and the most prominent are 1.6 at 2.3 eV, 8.6 at 2.9 eV, 5.3 at 4.2 eV and 6.0 at 7.3 eV.", "The mean index rises by 0.1462 from 656 to 486 nm, for an Abbe number of 10.4, which doesn't count, since the crystal absorbs at or near those wavelengths.", "Sunlight (AM1.5G) offers 12.6 mA/cm² above the band gap of 2.09 eV, of which a film 500 nm thick on a mirror, with no reflection at its front, absorbs 11.2. With only the radiative loss of a perfect absorber with that gap, a film's efficiency would be 18.4%.", "The remaining notes are on the crystal's structure and ground state.", "Without a U, the gap in r²SCAN of a compound with moments on an open d shell can be several times too narrow.", "The ground state leaves out spin–orbit coupling, which is strong on Rh, and can change or remove the moments, and with them the order and any gap."]}, "run_times": {"this_property": ["HSE06 single point with band energies (20 atoms, 16 k-points, bands at 1 k-point, spin-polarised): 20 s on 16 vCPUs (AMD EPYC).", "r²SCAN single point with independent-particle optics (20 atoms, 128 k-points, 170 bands, k·p interpolation between the k-points, spin-polarised): 1.8 min on 16 vCPUs (Intel Xeon).", "r²SCAN single point with independent-particle optics (20 atoms, 128 k-points, 1 k-point for the optics, 38 empty bands, spin-polarised): 52 s on 16 vCPUs (Intel Xeon).", "Together these used 47 vCPU-minutes."]}}